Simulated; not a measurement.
{"formula": "LaMg2Pd2Ga2", "space_group": "R-3m", "property": "Bader charges", "method": {"name": "r²SCAN, with Bader's analysis of the density", "program": "our DFT code", "known_error": "In our tests on over 100 crystals, our DFT code's and VASP's mean charges of an element differed by 0.01 e in the median, and by about 0.3 e at most, in perchlorates, where our DFT code's match a calculation with all the electrons."}, "notes": ["A Bader charge is not an oxidation state: in a salt it's usually smaller, and in an alloy it also counts how the atoms share the space.", "Our own script averages the atoms' charges, and gives any maximum of the density on a bond between two like atoms of a non-metal or metalloid to those atoms.", "Electrons between the atoms, as in an electride, count as an atom's unless the density has a maximum there."], "values": {"mean_charges_e": {"La": 1.51, "Mg": 1.52, "Pd": -1.84, "Ga": -0.43}, "mean_basin_volumes_Å3": {"La": 23.4, "Mg": 6.7, "Pd": 30.0, "Ga": 22.2}}, "structure": {"cell": {"a": 4.449, "c": 24.732}, "sites": [["La", "3a", 0, 0, 0], ["Mg", "6c", 0, 0, 0.1358], ["Pd", "6c", 0, 0, 0.2462], ["Ga", "6c", 0, 0, 0.4172]], "relaxed_in": "r²SCAN", "starting_structure": "a calculated one from the Alexandria database"}, "ground_state": {"method": "r²SCAN", "program": "our DFT code", "energy_above_hull_meV_per_atom": 96, "magnetic_order": "none"}, "run_times": {"this_property": ["Our DFT code, r²SCAN single point with Bader charges (7 atoms, 722 k-points): 22 s on 4 vCPUs (AMD EPYC)."]}}